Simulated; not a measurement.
{"formula": "EuAgScS3", "space_group": "C2/m", "property": "electric field gradients and quadrupole couplings", "method": {"name": "r²SCAN", "program": "dft", "known_error": "In our tests on 74 crystals, none a known magnet or with a U, 83 quadrupole couplings lay typically 10% from the measured ones, but small ones can be far off, and in four salts with nearly degenerate d orbitals Fe's Mössbauer splittings were mostly 1.6 to 3 times too large."}, "notes": ["The gradients are for atoms at rest. Vzz is the tensor's principal value of largest size. A coupling is the size of eQVzz/h, for the isotope's tabulated quadrupole moment Q (Stone, IAEA, INDC(NDS)-0833, 2021). A site's number counts its element's sites in the structure's order.", "Spin–orbit coupling is left out, which can move the gradients at and beside Eu. In our tests it moved some heavy elements' by next to nothing, and Bi's in Bi₂Se₃ by over half.", "We haven't compared a gradient at Eu with measurement, so the known error doesn't cover it.", "The gradients are those of the magnetic state, whose order, uneven filling of the orbitals or slight distortion can give a site a gradient or an asymmetry that the structure's symmetry forbids. Where it makes a site's atoms differ, the largest is given. An NQR line leaves out the hyperfine field of that order, which would split it.", "The remaining notes are on the crystal's structure and ground state.", "r²SCAN can make the volume of a compound of divalent Eu 5% too small.", "r²SCAN can choose the wrong magnetic order in a metal."], "caution": "Some of these results are doubtful; see the notes after them.", "values": {"sites": {"Ag": {"Vzz_1e21_V_per_m2": -6.52, "asymmetry": 0.12}, "Eu": {"Vzz_1e21_V_per_m2": -6.47, "asymmetry": 0.81, "isotope": "151Eu", "quadrupole_coupling_size_MHz": 141, "highest_NQR_line_MHz": 38.5}, "Sc": {"Vzz_1e21_V_per_m2": 0.77, "asymmetry": 0.27, "Vzz_axis": "at 13° to its shortest bond (to S)", "isotope": "45Sc", "quadrupole_coupling_size_MHz": 4.09, "highest_NQR_line_MHz": 0.87}, "S1": {"Vzz_1e21_V_per_m2": 7.93, "asymmetry": 0.14, "isotope": "33S", "quadrupole_coupling_size_MHz": 13.3, "highest_NQR_line_MHz": 6.67}, "S2": {"Vzz_1e21_V_per_m2": -3.51, "asymmetry": 0.77, "isotope": "33S", "quadrupole_coupling_size_MHz": 5.88, "highest_NQR_line_MHz": 3.22}, "S3": {"Vzz_1e21_V_per_m2": -1.15, "asymmetry": 0.22, "isotope": "33S", "quadrupole_coupling_size_MHz": 1.92, "highest_NQR_line_MHz": 0.969}, "S4": {"Vzz_1e21_V_per_m2": 1.68, "asymmetry": 0.54, "isotope": "33S", "quadrupole_coupling_size_MHz": 2.82, "highest_NQR_line_MHz": 1.48}}}, "structure": {"cell": {"a": 16.751, "b": 3.811, "c": 8.156, "beta": 103.13}, "sites": [["Ag", "4i", 0.024, 0, 0.7134], ["Eu", "4i", 0.3649, 0, 0.9263], ["Sc", "4i", 0.3329, 0, 0.4134], ["S", "2a", 0, 0, 0], ["S", "2d", 0, 0.5, 0.5], ["S", "4i", 0.1741, 0, 0.3683], ["S", "4i", 0.1832, 0, 0.8145]], "relaxed_in": "r²SCAN", "starting_structure": "a calculated one from the Open Quantum Materials Database"}, "ground_state": {"method": "r²SCAN", "program": "dft", "energy_above_hull_meV_per_atom": 51, "magnetic_order": "antiferromagnetic", "kind_of_order_is_decided_in_this_method": false}, "notes_on_the_results": {"notes": ["At Ag, Eu, S1, S2, S3 and S4, a coarser mesh of k-points may change the gradient by up to a quarter, or by 0.04 × 10²¹ V/m² where it is small.", "Where the asymmetry is near 1, Vzz's sign and axis say little.", "The remaining notes are on the crystal's structure and ground state.", "The magnetic order is undecided, since the lowest states are too close to rank with confidence.", "r²SCAN puts europium's filled 4f states too high, which often closes a gap. In that functional the crystal's electrons nearly fill whole bands, so the real one may well be a semiconductor."]}, "run_times": {"this_property": ["r²SCAN single point with electric field gradients, 2 runs (24 atoms, spin-polarised): 2.4 min (168 k-points) and 3.4 min (392 k-points) on 16 vCPUs (Intel Xeon)."]}}